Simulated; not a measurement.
{"material": "amorphous Hf₃₀La₃₀Al₂₁Si₁₉ oxide", "family": "amorphous high-κ oxides", "design": {"base": "Al", "second": "Si", "second_percent": 19, "third": "Hf", "third_percent": 30, "fourth": "La", "fourth_percent": 30, "nitrogen": 0}, "nominal_atomic_percent": {"Al": 7.65, "Hf": 10.93, "La": 10.93, "O": 63.57, "Si": 6.92}, "method": "One cell of this glass, which learned potentials quenched from the melt and DFT then relaxed. One cell's values scatter about the glass's. Springs kept the hot anions from pairing. So fast a quench leaves more disorder than a real glass has, and the composition may really crystallise or unmix. VASP then calculated the cells in r²SCAN+rVV10 at one k-point, without spin. A cell counts as relaxed if no force is over 0.15 eV/Å. A learned potential proposes how the ions follow a strain or a field, and directions in which it slides are pinned. That can leave one cell's modulus a fifth too high. The moduli are Voigt's averages, an upper bound. Neighbours are counted within 1.32 times the cation's usual distance to its three nearest anions, and their means are over the cations. The mean bond length averages each kind of bond's median. The formation energy is from the elements' crystals and molecules, whose runs had their own cutoff and k-meshes, with no correction. The electrons' responses are plain r²SCAN's. The spectrum is of independent electrons on a finer mesh, with the empty bands raised by HSE06's shift. Tauc's line is fitted where α is 30,000 to 200,000 per cm, and no gap is given where it ends well below the cells' lowest transitions. The index is at 633 nm, from ε∞ in a finite field, with that spectrum's dispersion.", "check_against_measurements": {"summary": "Against measurements on dense films and bulk glasses of oxides and oxynitrides, this method's mean error, and its root-mean-square error in a change, were: density 1% low and 5% (45 cases); Young's modulus 18% low and 21% (29 cases); index 1% high and 3% (34 cases); dielectric constant κ 3% low and 37% (76 cases); Tauc gap 13% low and 23% (31 cases, and 1 with no value). Over amorphous materials of all sorts, they were 1% high and 2% for 50 bond lengths, and 1% high and 13% for 53 coordination numbers. No formation energy or thermal conductivity was compared.", "properties": {"density": {"bar": "met", "least_change_taken_as_resolved": "12%"}, "Young's modulus": {"bar": "missed, with an error in a change of 21% (23% among films), against a bar of 11% and 64% for predicting no change", "least_change_taken_as_resolved": "26%"}, "refractive index": {"bar": "missed, with an error in a change of 4.1% among films, against a bar of 3.5% and 19% for predicting no change", "least_change_taken_as_resolved": "7%"}, "dielectric constant κ": {"bar": "missed, with an error in a change of 37% (45% among films), against a bar of 15% and 90% for predicting no change", "least_change_taken_as_resolved": "57%"}, "Tauc gap": {"bar": "missed, with an error in a change of 23%, against a bar of 9% and 39% for predicting no change", "least_change_taken_as_resolved": "26%"}, "mean bond length": {"bar": "missed, with an error in a change of 2.7% among films, against a bar of 2% and 22% for predicting no change", "least_change_taken_as_resolved": "4%"}, "mean coordination number": {"bar": "missed, with an error in a change of 13% (15% among films), against a bar of 10% and 69% for predicting no change", "least_change_taken_as_resolved": "17%"}}}, "known_limit": "In the comparison with measurements, five of nine films with much La or Zr had a calculated κ of 1.6 to 1.8 times the measured one, though two of LaLuO₃ had a third too little. So a rise in κ that comes from adding either may not be real.", "atoms_in_the_cell": {"Al": 8, "Hf": 11, "La": 12, "O": 66, "Si": 7}, "density_g_per_cm3": 5.84, "youngs_modulus_gpa": 104.422, "mean_coordination": 5.658, "mean_bond_length_angstrom": 2.156, "formation_energy_ev_per_atom": -3.529, "static_dielectric_constant": 14.709, "refractive_index": 1.875, "tauc_gap_ev": 5.892, "bulk_modulus_gpa": 87.591, "shear_modulus_gpa": 40.122, "electronic_dielectric_constant": 3.434, "hse06_gap_between_levels_at_gamma_ev": 5.462, "failures": [], "structure_from_the_learned_potential": {"cubic_cell_side_angstrom": 11.343, "positions_angstrom": {"Al": [[6.985, 10.156, 2.944], [4.255, 10.434, 1.348], [11.254, 6.256, 0.084], [8.766, 10.719, 7.019], [8.895, 8.547, 4.741], [1.995, 3.343, 7.447], [8.76, 1.886, 10.754], [4.549, 4.312, 1.04]], "Hf": [[4.97, 1.908, 6.665], [2.301, 8.447, 10.729], [2.492, 5.181, 10.273], [10.529, 10.024, 10.279], [7.319, 10.665, 10.968], [1.392, 3.218, 1.532], [10.652, 1.286, 8.077], [0.287, 9.895, 5.131], [8.462, 7.144, 10.575], [9.838, 8.576, 1.693], [1.481, 10.829, 2.232]], "La": [[9.523, 4.689, 2.111], [10.013, 4.72, 8.628], [5.224, 1.581, 3.28], [9.436, 0.906, 2.366], [6.398, 5.367, 7.407], [5.0, 2.098, 10.2], [0.094, 2.52, 4.847], [3.914, 9.511, 4.913], [1.744, 6.988, 7.352], [1.665, 6.8, 2.892], [2.491, 11.004, 7.945], [6.168, 7.28, 2.161]], "O": [[11.195, 10.057, 1.018], [2.824, 4.678, 1.339], [8.209, 6.232, 8.838], [6.499, 7.644, 11.006], [11.017, 5.86, 6.787], [9.168, 6.844, 5.014], [2.788, 7.01, 9.425], [0.243, 0.199, 3.749], [5.758, 5.194, 1.887], [1.203, 1.155, 0.882], [8.773, 2.661, 0.968], [8.39, 7.196, 1.417], [2.237, 2.891, 3.433], [7.209, 1.216, 10.256], [9.342, 0.226, 11.178], [8.63, 9.216, 10.271], [5.302, 9.746, 2.61], [5.509, 3.311, 8.006], [7.286, 0.485, 3.241], [8.014, 9.954, 1.496], [4.258, 8.758, 10.599], [4.462, 9.585, 7.296], [0.487, 5.637, 9.82], [5.223, 0.496, 8.188], [5.484, 7.145, 8.581], [4.445, 0.366, 5.317], [4.404, 4.503, 10.612], [1.829, 9.433, 6.351], [1.718, 9.382, 3.636], [10.508, 7.943, 10.944], [2.696, 9.591, 1.048], [4.814, 2.587, 1.21], [2.523, 4.7, 8.329], [9.015, 1.164, 6.696], [6.725, 2.061, 5.645], [3.359, 0.221, 2.448], [4.371, 3.105, 5.038], [9.621, 2.477, 9.379], [3.016, 0.641, 10.225], [9.781, 10.767, 8.482], [5.771, 5.939, 5.145], [0.365, 0.302, 6.529], [5.506, 11.126, 0.355], [9.628, 9.619, 5.966], [8.44, 3.798, 6.808], [10.058, 9.238, 3.547], [0.25, 4.726, 1.077], [3.486, 7.074, 5.929], [1.802, 2.997, 10.702], [9.091, 2.554, 4.48], [11.096, 5.147, 4.173], [11.025, 2.73, 2.584], [7.341, 8.85, 4.046], [0.379, 7.591, 5.049], [0.273, 2.947, 7.527], [3.294, 5.242, 4.062], [1.689, 6.886, 0.439], [7.099, 10.335, 6.986], [10.927, 6.963, 1.964], [9.538, 5.518, 11.128], [1.935, 3.884, 5.771], [2.994, 1.926, 7.465], [6.215, 9.658, 9.328], [4.15, 7.459, 3.51], [0.512, 0.714, 9.664], [1.061, 9.431, 9.502]], "Si": [[2.994, 3.747, 4.575], [1.657, 1.364, 10.658], [10.692, 6.307, 5.254], [5.52, 8.15, 9.792], [4.311, 6.377, 4.733], [8.256, 2.482, 5.889], [5.76, 10.333, 7.864]]}}, "structure_relaxed_by_dft": {"cubic_cell_side_angstrom": 11.318, "positions_angstrom": {"Al": [[6.971, 10.14, 2.948], [4.242, 10.396, 1.339], [11.233, 6.249, 0.085], [8.744, 10.685, 6.997], [8.882, 8.514, 4.727], [1.982, 3.359, 7.44], [8.736, 1.889, 10.737], [4.552, 4.303, 1.033]], "Hf": [[4.958, 1.92, 6.654], [2.284, 8.429, 10.707], [2.496, 5.178, 10.277], [10.52, 10.006, 10.246], [7.306, 10.649, 10.952], [1.399, 3.206, 1.519], [10.615, 1.285, 8.059], [0.278, 9.88, 5.122], [8.44, 7.129, 10.55], [9.801, 8.569, 1.673], [1.475, 10.799, 2.223]], "La": [[9.511, 4.668, 2.111], [9.997, 4.707, 8.628], [5.198, 1.57, 3.271], [9.422, 0.91, 2.361], [6.398, 5.378, 7.387], [4.979, 2.095, 10.161], [0.101, 2.509, 4.84], [3.885, 9.483, 4.913], [1.729, 6.999, 7.383], [1.649, 6.818, 2.908], [2.49, 10.991, 7.913], [6.173, 7.269, 2.175]], "O": [[11.175, 10.039, 1.006], [2.828, 4.667, 1.307], [8.202, 6.238, 8.803], [6.48, 7.634, 10.986], [10.998, 5.844, 6.783], [9.15, 6.812, 4.993], [2.818, 7.003, 9.428], [0.239, 0.2, 3.734], [5.751, 5.192, 1.884], [1.188, 1.144, 0.881], [8.73, 2.675, 0.975], [8.371, 7.156, 1.415], [2.242, 2.878, 3.412], [7.188, 1.225, 10.232], [9.326, 0.242, 11.166], [8.62, 9.199, 10.276], [5.288, 9.736, 2.621], [5.509, 3.308, 7.991], [7.272, 0.494, 3.233], [7.995, 9.913, 1.504], [4.242, 8.769, 10.587], [4.437, 9.555, 7.299], [0.499, 5.65, 9.789], [5.223, 0.502, 8.164], [5.469, 7.147, 8.558], [4.393, 0.364, 5.336], [4.416, 4.49, 10.581], [1.818, 9.405, 6.34], [1.705, 9.351, 3.635], [10.494, 7.92, 10.907], [2.686, 9.537, 1.072], [4.788, 2.577, 1.212], [2.515, 4.71, 8.323], [8.983, 1.151, 6.677], [6.702, 2.049, 5.611], [3.346, 0.216, 2.431], [4.368, 3.104, 5.023], [9.596, 2.472, 9.36], [3.008, 0.603, 10.218], [9.746, 10.735, 8.463], [5.761, 5.918, 5.116], [0.357, 0.306, 6.504], [5.504, 11.093, 0.363], [9.616, 9.583, 5.955], [8.427, 3.784, 6.785], [10.039, 9.215, 3.53], [0.263, 4.709, 1.044], [3.463, 7.039, 5.918], [1.81, 2.981, 10.663], [9.08, 2.539, 4.455], [11.079, 5.116, 4.161], [11.008, 2.723, 2.566], [7.326, 8.825, 4.039], [0.375, 7.567, 5.029], [0.266, 2.942, 7.519], [3.282, 5.231, 4.029], [1.69, 6.868, 0.45], [7.078, 10.288, 6.953], [10.894, 6.949, 1.946], [9.523, 5.504, 11.085], [1.933, 3.873, 5.761], [2.992, 1.947, 7.478], [6.21, 9.643, 9.312], [4.142, 7.451, 3.497], [0.504, 0.699, 9.638], [1.057, 9.39, 9.445]], "Si": [[2.986, 3.741, 4.559], [1.651, 1.348, 10.631], [10.673, 6.276, 5.244], [5.497, 8.145, 9.776], [4.295, 6.361, 4.718], [8.235, 2.467, 5.864], [5.748, 10.306, 7.846]]}}, "run_times": ["melt and quench on the learned potential PET-MAD-S 1.6 (with VASP's single points, to correct its pressure), 6 runs (99 to 104 atoms): 7,572 to 10,448 s each on 4 vCPUs (AMD EPYC).", "r²SCAN+rVV10 relaxation in VASP, 6 runs (99 to 104 atoms): 386 to 791 s each on 16 vCPUs (AMD EPYC).", "r²SCAN response to a field in VASP, 4 runs (99 to 104 atoms): 2,423 to 3,012 s each on 16 vCPUs (AMD EPYC).", "r²SCAN+rVV10 force constants in VASP, 4 runs (99 to 104 atoms): 949 to 1,800 s each on 16 vCPUs (AMD EPYC, Intel Xeon).", "r²SCAN+rVV10 elastic constants in VASP, 6 runs (99 to 104 atoms): 1,195 to 4,028 s each on 16 vCPUs (AMD EPYC).", "HSE06 levels in VASP, 4 runs (99 to 104 atoms): 286 to 540 s each on 16 vCPUs (AMD EPYC).", "r²SCAN optical spectrum in VASP, 4 runs (99 to 104 atoms): 640 to 1,458 s each on 16 vCPUs (AMD EPYC, Intel Xeon)."]}